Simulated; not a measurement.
{"film": "amorphous Ga–Zn oxide (Ga:Zn = 1:1)", "defect": "a doubly ionised oxygen vacancy", "series": "Oxygen vacancies in whole cells of amorphous In–Ga–Zn oxides, from film to film", "method": "Plane-wave PAW DFT in our DFT code, at the one k-point (¼, ¼, ¼) and at the film's own fixed lattice. r²SCAN found the structures, with the middle of a smooth cutoff at 330 eV in the searches and then at 540 eV. HSE06, DD-PBE0 and HISS are single points at those structures, at 510 eV. DD-PBE0 has 1/ε∞ = 0.306 of exact exchange, by the film's calculated ε∞, and HISS is a double range-separated hybrid. An even number of electrons was relaxed without spin, and then tested for a lower magnetic state in r²SCAN, but not in the hybrids. \"HSE06, relaxed\" has each structure converged again in HSE06. The search alone was at the k-point (½, ½, ½). A site is named by the metals about its O in the perfect film. A vacancy's site is the O's place that is left over when all O are matched to those by the least movement. The vacancy was relaxed at every O, and again with each near O halfway into it. Further starts came from a learned potential, which relaxed nine hard shakes at every O, and annealed the 16 lowest sites for 16 ps at up to 900 K. The neutral vacancy was relaxed at every O and about the lowest ionised forms, with metals drawn together, but had no anneal of its own, which may raise the level. A neutral form counts only if it keeps its electrons, though one that gives them to the conduction band may lie lower. A minimum or a hop wasn't kept if its atoms that move over 0.5 Å (16 or more, for a neutral form) form a chain across the cell, and so join their own images. A glass can relax for good when it's disturbed. So at low or limiting minima the defect was undone and the film relaxed, and any gain of over 0.05 eV was added back there, and at each minimum that is nearer to that film than to the first. That test can miss a gain, so a low site may still owe some of its depth to one. It can also find a gain that a form hadn't taken, which puts that form too high. A vacancy's O was put back in its own place and in other holes, 24 of them for the lowest sites. A minimum's chain across the cell was counted from the first film. But once the search had ended, up to two refused minima of charge +2 were tested further, if they lay over 0.05 eV under the lowest and had no chain as counted from a film that had relaxed for good. Each was kept if it stayed that low after more tests for a gain, and also after allowing for its change against plain vacancies in a cell four times as large. A gain that those tests found was also added back at any kept minimum that is nearer to its film than to every earlier one. The table's energies are r²SCAN single points at 540 eV on the search's structures. An O's lowest minimum may also be one that the search for hops came upon, and the low sites were searched hardest. The cell's lowest were relaxed again at 540 eV. A linear fit of ours, of the hybrids' energies to interatomic distances, then picked any further minima of charge +2 that a hybrid might put under the lowest, and up to three of those were converged too. One was passed over if it lay in another relaxed film, or if its own or a neighbour's undoing showed a gain in r²SCAN, or by that fit one of over half its depth in a hybrid. No value is the fit's. A formation energy has the Fermi level at the same method's conduction edge, with the atoms at rest, counts O from ½O₂ and H from ½H₂, and has Kumagai and Oba's correction for a charge's images, as the mean over the cell's converged structures at that charge. The level is the Fermi level at which the lowest forms that were found at the two charges tie, wherever they lie in the cell. It's counted from that edge, so one in the gap is negative. Lengths, charges and harmonic wavenumbers are r²SCAN's. In, Ga and Zn count as bonded to O within 2.65, 2.35 and 2.5 Å, and to H within 2.45, 2.2 and 2.25. A bond to O is broken or made if it passes that by 0.15 Å on both sides.", "film's_making": "The film is modelled by 8 cubic, periodic and stoichiometric cells of 162 atoms, with no surface and no hydrogen of their own. A learned potential cooled each from a melt, at 10 K/ps from 1,900 to 700 K, at no pressure. r²SCAN relaxed the cells to zero pressure, though a cube keeps a shear stress of about 1 GPa, and aged them: it put a vacancy (neutral, and +2) or a proton at each O, or a hydride beside each metal atom, relaxed, undid that and relaxed again, and kept any form that was over 0.04 eV lower with no O–O or metal–metal bond. A wider search can still find lower ones. A sputtered or ALD film isn't made so, and its structure may differ.", "known_errors": "In six cells of different compositions, r²SCAN's search for the ionised vacancy went on with more starts at every O, about 65% more hops and a longer anneal at 1,000 K, which lowered the lowest site in two, by 0.05 and 0.15 eV (2 and 10% of the long-range barrier). None of those cells was of lowered density. A minimum that is nearer to several relaxed films than to the first takes the greatest of their gains, which may be too much. At the search's own sites every method takes r²SCAN's gain, which the lowest has in about a third of the cells. Some of a site's depth in a hybrid may be a gain of the film's that r²SCAN lacks. The remaining tests were of defects at single sites in such films. Forms in five compositions were relaxed again in cells eight times as large, in r²SCAN at the lower cutoff and with no new search. Some bare vacancies then gave their electrons to the band, and fell by 0.4 to 1.5 eV (30% of r²SCAN's gap or more), so the small cell can hold forms that a film wouldn't. They were all three neutral ones whose filled level lay within 0.3 eV of the conduction edge, three of 13 from there to 0.7, and seven of nine at +1 within 0.6, but none of 13 deeper forms. With electrons kept at the defect, 39 levels moved by 0.05 eV (root mean square; 4% of that gap), and 81 formation energies by 0.06, but 20 others, in which more than five atoms move over 0.5 Å, by 0.18 (15%). At the same structures, 16 r²SCAN levels differed in VASP by 0.04 eV, and 40 formation energies by 0.07 (root mean squares; 3 and 5% of the gap). From each method's conduction edge, 29 levels lay on average 0.57 eV higher in r²SCAN than in the RPA with G₀W₀'s edge, and 0.40 higher in HSE06 (19 and 14% of G₀W₀'s gap). DD-PBE0's and HISS's differed from the RPA's by 2 and 5% of it (root mean squares), though their gaps are 17% wider.", "lab_check": "We found no measured thermodynamic level or formation energy of this defect in an amorphous film, so those and their trends with composition are unchecked. In crystalline ZnO, each method makes the vacancy deep, with no stable +1 charge, as is observed. Its filled level's depth there was 32% (1.0 eV) less than its absorption peak's energy in HSE06, which misses our bar of 0.8 eV, and 9 to 11% less in DD-PBE0 and HISS. With no bar set, 53 neutral vacancies' filled levels in amorphous InGaZnO₄ were compared with the mean optical depths of states in two sorts of transistor, which were put down to vacancies only by comparison with DFT. On average HSE06's were 17 and 31% too shallow, DD-PBE0's 36 and 13% too deep, and HISS's within 15%. HSE06's gap of amorphous InGaZnO₄ is 21% under measured ones, and DD-PBE0's and HISS's are 8 to 9% over.", "cell": {"name": "cell 1", "atoms": "Ga36 Zn36 O90", "side_Å": 12.61, "film's_density_g/cm³": 5.17, "defects_per_cm³": "5e+20"}, "table_in_r²SCAN": {"columns": "the O that was taken out and its metals; after a plain relaxation, the O whose place is vacant, the furthest move of an atom in Å and the energy; and the energy of the lowest minimum that was found with the first O's place vacant. Energies are in eV, over the table's lowest.", "rows": ["72 GaZn3 72 0.9 2.35 2.06", "73 Ga2 73 0.6 3.15 3.13", "74 GaZn2 74 1.2 2.61 2.33", "75 Ga2Zn 75 0.9 2.01 2.01", "76 GaZn2 76 1.3 1.71 1.71", "77 GaZn2 77 0.9 2.40 2.36", "78 GaZn3 78 0.7 3.38 3.38", "79 Ga2Zn 79 0.8 2.00 1.30", "80 GaZn3 80 1.3 2.59 2.51", "81 Ga3 81 1.5 2.16 1.77", "82 GaZn3 82 1.1 2.59 2.52", "83 GaZn2 83 0.9 1.95 1.95", "84 Ga3 133 1.8 0.94 2.28", "85 Ga2Zn 85 1.4 2.54 2.54", "86 Ga2Zn 86 1.1 2.44 1.40", "87 GaZn2 87 1.0 1.80 1.27", "88 Ga2Zn 88 1.3 0.17 0.00", "89 Ga3 89 1.0 2.98 2.98", "90 GaZn3 90 1.1 1.60 1.52", "91 Ga2Zn 91 1.4 1.84 1.84", "92 Ga2Zn 92 1.4 2.89 2.89", "93 Ga3Zn 144 1.6 2.04 1.18", "94 Ga2Zn 94 0.8 1.68 1.40", "95 Ga2Zn 95 0.9 2.88 2.28", "96 Ga2Zn 96 1.2 2.23 2.23", "97 GaZn3 97 0.8 1.87 1.86", "98 Ga2Zn2 98 0.6 2.45 2.45", "99 Zn4 99 1.2 2.15 2.15", "100 Ga2Zn 100 1.4 1.78 1.78", "101 GaZn3 101 1.1 1.97 1.97", "102 GaZn3 102 1.1 1.90 1.90", "103 Ga2Zn2 103 0.6 1.57 1.57", "104 Ga2Zn 104 0.9 0.98 0.59", "105 GaZn3 105 0.7 1.95 1.81", "106 Zn3 106 0.6 1.69 1.69", "107 Ga2Zn 107 0.9 2.33 2.31", "108 GaZn3 108 1.6 0.43 0.15", "109 Ga2Zn 109 1.0 1.43 1.42", "110 GaZn3 110 1.1 2.61 2.19", "111 Ga2Zn 111 1.2 2.22 1.70", "112 Ga2 112 1.6 1.91 1.10", "113 Ga3 113 1.0 1.98 1.75", "114 Ga2Zn 114 0.7 3.49 2.73", "115 Ga2Zn 115 1.3 2.72 2.72", "116 GaZn3 108 1.7 0.15 0.70", "117 Ga2Zn 117 1.0 1.64 1.59", "118 Ga2Zn 118 1.3 1.48 1.48", "119 Ga2Zn 119 1.0 2.10 2.10", "120 GaZn3 120 1.5 1.71 1.15", "121 Ga3 104 1.5 1.70 2.86", "122 GaZn3 122 1.4 2.40 2.39", "123 Ga2Zn 123 1.2 2.77 2.77", "124 Zn3 124 0.9 2.80 2.25", "125 GaZn2 125 1.3 0.85 0.52", "126 Ga2Zn 126 1.2 2.42 1.65", "127 GaZn3 127 0.7 3.02 2.65", "128 Ga2Zn 128 0.9 2.51 2.39", "129 GaZn2 129 1.0 1.14 1.03", "130 GaZn3 130 1.4 1.85 0.13", "131 Ga2Zn2 143 2.3 0.59 1.42", "132 Ga2Zn 132 1.0 1.50 1.43", "133 Ga3 133 0.9 0.94 0.81", "134 Ga2Zn 134 0.9 1.48 1.25", "135 GaZn3 135 1.4 2.10 2.10", "136 Ga2Zn 136 1.1 2.95 2.51", "137 Ga2Zn2 137 1.1 1.51 1.49", "138 Ga2Zn2 138 1.2 2.27 2.10", "139 GaZn2 139 1.1 1.71 1.71", "140 GaZn3 144 2.5 0.57 0.65", "141 Ga2Zn 141 1.1 1.71 1.71", "142 GaZn2 142 1.4 1.87 1.87", "143 GaZn3 143 0.9 0.59 0.59", "144 Ga2Zn2 144 1.4 0.57 0.53", "145 GaZn3 145 1.6 3.00 2.72", "146 Ga2Zn 146 0.9 3.89 3.89", "147 Ga3 147 1.2 2.12 2.12", "148 Ga2Zn 148 1.3 2.22 1.48", "150 Ga2Zn 150 1.8 1.74 1.60", "151 Ga2Zn2 151 0.6 2.70 2.06", "152 GaZn2 112 1.7 1.10 1.24", "153 Zn4 153 1.1 1.78 1.78", "154 Zn4 154 0.6 2.11 1.77", "155 Ga2Zn 155 1.2 2.69 2.69", "156 Ga2Zn 156 1.5 2.58 2.58", "157 Ga3Zn 157 1.1 1.65 1.54", "158 Ga2Zn 158 1.0 1.76 1.69", "159 Ga2Zn2 159 1.4 0.83 0.05", "160 Ga3 160 1.5 1.01 1.01", "161 Ga2Zn 161 1.1 2.63 2.49"], "after_a_plain_relaxation": {"mean_eV": 1.98, "standard_deviation_eV": 0.75, "mean_by_metals_eV": {"Ga2Zn2": "1.56 at 8 sites", "GaZn2": "1.71 at 10 sites", "Ga3": "1.73 at 8 sites", "GaZn3": "1.93 at 20 sites", "Zn4": "2.01 at 3 sites", "Ga2Zn": "2.19 at 35 sites"}}}, "cell's_gap_eV": {"r²SCAN": 1.7, "HSE06": 2.92, "DD-PBE0": 4.19, "HISS": 3.87, "HSE06, relaxed": 2.95}, "lowest_at_charge_+2": [{"site": "O 88 (Ga2Zn)", "its_metals_in_the_perfect_film_(and_how_many_O_each_has)": "Ga at 1.80 Å (4 O), Zn at 1.92 Å (4 O), Ga at 1.93 Å (5 O)", "film's_change": {"furthest_move": "O by 1.36 Å", "move_over_0.5_Å": "4 O, 2 Ga and 4 Zn", "bonds_broken": "1 Ga–O and 3 Zn–O", "bonds_made": "2 Ga–O and 5 Zn–O"}, "atoms_within_3.5_Å_xyz": "Zn 0.33 1.52 1.07; O -1.53 1.20 0.25; Ga -2.13 -0.35 -0.57; O 1.69 0.34 2.02; O -1.73 -2.04 0.09; O 1.71 -2.18 -0.10; Ga 1.58 -1.57 1.68; O -0.13 -1.64 2.25; O 2.67 0.59 -0.56; O 0.66 2.85 -0.33; Ga 2.41 -1.02 -1.37; O -0.26 1.58 -2.63; Zn -1.15 2.62 -1.20; O -2.15 -0.66 -2.34; Zn 2.24 2.19 -1.41", "formation_energy_eV": {"r²SCAN": 2.77, "HSE06": 2.97, "DD-PBE0": 3.99, "HISS": 3.72}}, {"site": "O 88 (Ga2Zn)", "its_metals_in_the_perfect_film_(and_how_many_O_each_has)": "Ga at 1.80 Å (4 O), Zn at 1.92 Å (4 O), Ga at 1.93 Å (5 O)", "film's_change": {"furthest_move": "O by 1.35 Å", "move_over_0.5_Å": "4 O, 2 Ga and 4 Zn", "bonds_broken": "1 Ga–O and 3 Zn–O", "bonds_made": "2 Ga–O and 4 Zn–O"}, "atoms_within_3.5_Å_xyz": "Zn 0.35 1.49 1.11; O -1.50 1.18 0.28; Ga -2.10 -0.38 -0.53; O -1.70 -2.07 0.11; O 1.71 0.31 2.07; O 2.65 0.58 -0.55; O 1.75 -2.20 -0.06; O -0.11 -1.67 2.28; Ga 1.60 -1.59 1.71; O 0.65 2.83 -0.29; Ga 2.46 -1.05 -1.34; O -0.26 1.58 -2.61; Zn -1.16 2.60 -1.16; O -2.15 -0.67 -2.31; Zn 2.14 2.14 -1.43", "notes": ["Converging it again in HSE06 moved an atom by 0.4 Å, to the same structure as another site, so the two count once in relaxed HSE06."]}], "lowest_at_charge_0,_from_210_starts": [{"site": "O 112 (Ga2)", "trapped_electrons": {"in_a_bond_whose_level_is_mixed_with_r²SCAN's_highest_valence_state,_or_lies_under_it": "Ga with 3 O (and gains 0.62 e), Ga with 3 O (and gains 0.59 e)", "closest_of_those_metals": "Ga–Ga at 2.47 Å, against 3.19 in the perfect film"}, "film's_change": {"furthest_move": "Ga by 0.46 Å"}, "atoms_within_3.5_Å_xyz": "Ga -0.10 -1.40 -0.22; Ga -0.84 0.78 -1.12; O -0.36 2.45 -0.41; O 1.67 -1.86 0.33; Ga 2.69 -0.14 0.28; O -1.00 -2.35 1.11; O 2.41 -0.10 -1.58; Ga 0.93 2.56 0.96; O 2.07 0.00 2.09; O -0.25 1.88 2.27; O -0.13 0.67 -2.88; Zn 0.99 -1.01 -2.66; O -0.26 -2.41 -1.81; Zn 1.24 -1.79 2.30; O 2.58 1.90 0.34; O -2.62 1.14 -1.63; Zn -1.99 -1.32 2.48", "formation_energy_eV": {"r²SCAN": 3.1, "HSE06": 2.92, "DD-PBE0": 3.01, "HISS": 3.28, "HSE06, relaxed": 2.91}}, {"site": "O 112 (Ga2)", "trapped_electrons": {"in_a_bond_whose_level_is_mixed_with_r²SCAN's_highest_valence_state,_or_lies_under_it": "Ga with 3 O (and gains 0.64 e), Ga with 3 O (and gains 0.57 e)", "closest_of_those_metals": "Ga–Ga at 2.44 Å, against 3.19 in the perfect film"}, "film's_change": {"furthest_move": "Zn by 0.60 Å", "move_over_0.5_Å": "2 Zn and 1 Ga", "bonds_broken": "1 Zn–O", "bonds_made": "1 Zn–O"}, "atoms_within_3.5_Å_xyz": "Ga -0.18 -1.32 -0.19; Ga -0.87 0.83 -1.12; O 1.59 -1.77 0.35; O -0.37 2.49 -0.42; Ga 2.67 -0.07 0.28; O -1.05 -2.34 1.10; O 2.40 -0.08 -1.58; Ga 0.91 2.60 0.96; O 2.08 0.07 2.10; O -0.15 0.68 -2.87; O -0.28 -2.36 -1.77; O -0.26 1.91 2.26; Zn 0.97 -1.00 -2.65; O 2.56 1.94 0.33; Zn 1.36 -1.73 2.40; O -2.64 1.16 -1.64; Zn -2.00 -1.32 2.49", "formation_energy_eV": {"r²SCAN": 3.1, "HSE06": 2.88, "DD-PBE0": 2.95, "HISS": 3.15, "HSE06, relaxed": 2.88}}], "level_(+2/0)_from_the_conduction_edge_eV": {"r²SCAN": 0.17, "HSE06": -0.05, "DD-PBE0": -0.52, "HISS": -0.28, "HSE06, relaxed": -0.06}, "methods_agree_on_its_sign": false, "notes": ["The defect was undone at 35 minima of charge +2, and gains of up to 0.12 eV were added back at 16 of all 551."], "run_times": ["rough r²SCAN relaxations of a search, in our DFT code, 92 runs (161 to 162 atoms): 52 to 3,335 s each on 4 vCPUs (AMD EPYC, Intel Xeon).", "relaxations with a learned potential, and not DFT, 2 runs (161 atoms): 72 to 75 s each on one shared H100.", "anneals by molecular dynamics, and relaxations with a learned potential, and not DFT, 2 runs (161 atoms): 332 to 342 s each on one shared H100.", "r²SCAN single points at the search's sites, with the search for lower states, in our DFT code, 6 runs (161 atoms): 73 to 122 s each on one H100.", "rough r²SCAN relaxations of a search, in our DFT code, 27 runs (161 atoms): 14 to 74 s each on one H100.", "r²SCAN relaxation and single point, in our DFT code, 9 runs (161 atoms): 11 to 16 s each on one H100.", "single points in HSE06, DD-PBE0, HISS, with the search for lower states, in our DFT code, 19 runs (161 to 162 atoms): 35 to 57 s each on one H100.", "HSE06 relaxation and single point, in our DFT code, 10 runs (161 to 162 atoms): 19 to 28 s each on one H100.", "r²SCAN relaxation and single point, in our DFT code (162 atoms): 249 s on 8 vCPUs (Intel Xeon).", "single points in r²SCAN, HSE06, DD-PBE0, HISS, with the search for lower states, in our DFT code (162 atoms): 133 s on one H100.", "single points in HSE06, with the search for lower states, in our DFT code (162 atoms): 36 s on one H100.", "the whole cell's rough r²SCAN force constants, by finite differences, in our DFT code, 16 runs (161 atoms): 95 to 163 s each on one H100.", "r²SCAN saddle search and single point, in our DFT code, 7 runs (161 atoms): 13 to 19 s each on one H100.", "HSE06 saddle search and single point, in our DFT code, 9 runs (161 atoms): 22 to 41 s each on one H100.", "the molecule O₂ in each method, in our DFT code (2 atoms): 79 s on one H200.", "r²SCAN saddle search and single point, in our DFT code, 2 runs (161 atoms): 172 to 349 s each on 8 vCPUs (AMD EPYC, Intel Xeon)."]}